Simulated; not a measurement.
{"property": "capture of carriers at a defect's level", "host": "α-Al₂O₃", "formula": "Al2O3", "space_group": "R-3c", "defect": "Nb on a site of Al", "symbol": "Nb_Al", "level": "(0/-1)", "series": ["Capture at the levels of Nb_Al in α-Al₂O₃", "Capture at the (0/-1) level of Nb_Al in α-Al₂O₃, alone and with a neighbouring defect", "Capture at the (0/-1) level of defects on a site of Al in α-Al₂O₃", "Capture at the (0/-1) level of Nb on a cation's site, in several hosts"], "method": "Every value is calculated by DFT, and not measured, in our plane-wave PAW DFT code. Each is under its method's name: the screened hybrid HSE06; DD-r²SCAN, which is r²SCAN with a share of 1/ε∞ = 0.322 of unscreened exact exchange; the middle-range hybrid HISS; or plain r²SCAN, whose gap is too narrow. The cell has 190 sites, on r²SCAN's lattice, with one mean-value k-point and smooth cutoffs centred on 510 eV (HSE06 and HISS) and 540 eV (DD-r²SCAN and r²SCAN). Each charge's start came from a search of many sites, shapes and spins in r²SCAN and HSE06. HSE06 relaxed those starts. To find two states that a downhill path joins, one charge's structure is then given the other charge and relaxed. Each method relaxed both states at those spins, and followed each along the line through the minima, with closed shells kept unpolarised. Lower electronic states were searched for at both minima's structures, and not at the other points. The points take a looser SCF tolerance than the default, which moved a test's energy by under 0.2 meV. Where the carrier leaves its orbital on the defect, the difference of the two curves is extended as a straight line. Levels have Kumagai and Oba's correction (Phys. Rev. B 89, 195205), and count from that method's own band edges. The ions beyond the cell are added, as a second vibration that a point charge displaces, to the relaxation energies, Huang–Rhys factors, light, barriers and cross-sections. Cross-sections follow Alkauskas, Yan and Van de Walle (Phys. Rev. B 90, 075202), on each method's anharmonic curves. All take HSE06's electron–phonon coupling with the bands within 26 meV of the edge, uncorrected for the cell's charge, and a point charge's Sommerfeld factor at HSE06's harmonic mean mass. That analysis is by our own code. There is no spin–orbit coupling, dispersion term, vibrational entropy or narrowing of the gap by vibrations.", "lab_check": {"result": "This kind missed most of the marks that were set before it was compared with measurements. Only its levels passed. The figures are HSE06's, mostly for Si, Ge and GaN, and no gate oxide or silicon nitride was checked.", "levels": "Passed in HSE06 and DD-r²SCAN, and missed in the other two. 55 of 57 were found, and missed by 0.13 eV on average (10% of the gap), and by up to 0.67. DD-r²SCAN's missed by 0.13, HISS's by 0.18 and r²SCAN's by 0.28. Differences within a host missed by 0.14 eV, which is 90% of their mean size, though those over 0.2 eV had the right sign in 93% of pairs. The only three in oxides (Ga₂O₃ and ZnO) were all about 0.4 eV too shallow (34 to 71% of their depth). HSE06's gaps of GaN and AlN are 8% too narrow, and the other hybrids' 5 to 16% too wide. Oxides' gaps may be further off.", "relaxation_energies": "Missed. 20 were too large by 0.17 eV on average (53% of the measured mean), as an offset and not a factor, and the other hybrids' were larger still. In GaN about 0.07 eV of that comes from how the measured ones are defined. Changes within a host were good to 28%, and those over 0.1 eV had the right sign in 96% of pairs. Ten phonon energies were 37% too low, largely as they leave out the ions beyond the cell.", "light": "Missed. All 16 energies were too low, by 0.45 eV on average (17%; DD-r²SCAN's missed by 12% and HISS's by 11%) and by up to 1.3 in ZnO, though changes over 0.2 eV within a host all had the right sign. Ten widths in GaN were within 11% on average, but their order was unreliable.", "cross_sections": "Missed badly. 30 of 44 got a value. The 16 that release under three times their relaxation energy were off by a median factor of 10, and by up to 10⁵. The other 14 were off by a median factor of about 6,000, and by up to 10¹⁰ or more, nearly all too low, as were all 7 at attractive centres.", "barriers": "Missed. The cross-sections' own had a value for only 11, which missed by 0.02 eV on average, or as much as their size. Of the 16 classical barriers on the curves, 8 were under 0.1 eV, and the rest were 0.12 to 2.3 eV. So a high barrier or a small cross-section here doesn't show that the real capture is slow."}, "known_error": "A random sample, of 69 levels of 25 defects, was repeated in HSE06 in a cell about twice as large, at one k-point. In gaps over 2 eV the levels moved by 0.3% of the gap on average, the relaxation energies by 1.5% of their mean and the barriers by 5% of theirs. In narrower gaps those were 1.3%, 7% and 27%, the last mostly in a few cases. Cross-sections typically moved under twofold, but at worst by over 10⁵ (in Ge). By the later, fuller set of those repeats, about one in nine distances between the minima, and one in seven Huang–Rhys factors, moved by 10% or more. Searching 26 crossings in all coordinates changed their barriers by about 20% of their mean, and lowered 5 by over 0.1 eV. In a small cell, VASP's HSE06 repeated 172 sums of the two relaxation energies to 0.3% of their mean in the wider gaps, and to 0.5% in the narrower. In one more it ended in another electronic state, and was 55% higher. A barrier that rests on an extended curve is rough. Searching 47 defects again, with three times the random moves, found a state that was over 0.1 eV lower at 5 of their 154 stable charges (3%), all in oxides.", "definitions": "Q is the mass-weighted distance along the straight line from the higher charge's minimum (x = 0) to the lower's (x = 1). A charge's relaxation energy is its energy at the other's structure above its own minimum. Its phonon energy is from the cell's curvature along Q about that minimum, and its Huang–Rhys factor counts the phonons in its relaxation. A barrier on the curves is the least classical energy at which the two states meet, with the carrier at its band's edge. Tunnelling or a crossing off the line can make a real activation energy far lower, and a repulsive centre's field adds to it. Marcus's is (released − λ)²/4λ, for the mean relaxation energy λ, where the two are within twofold. A capture is inverted if it releases more than the final charge's relaxation energy. Light's energies are vertical ones, between the level and that band's edge. They're given where they lie in the gap and both charges keep the carrier on the defect, and don't show that it glows. A width is at half height, for a Gaussian. It takes one vibration along the line for all those in the cell, and so is narrower than they would give wherever soft and stiff ones both take part. A cross-section is for direct capture by many phonons alone, into one final structure, and is the coefficient over √(3kT/m), with the density-of-states mass. It leaves out capture through excited or hydrogen-like states, other vibrations, Auger capture and light, so a real one can be far larger. The carrier is taken to be in its band, though many oxides trap holes by themselves. A host's atom between the sites, with an empty site beside it, has sometimes just swung aside by about 1 Å, with its bonds whole. A small v is a vacancy.", "band_gap_eV": {"HSE06": 8.11, "DD-r²SCAN": 10.15, "HISS": 9.45, "r²SCAN": 7.15}, "level_above_valence_band_eV": {"HSE06": 6.18, "DD-r²SCAN": 7.17, "HISS": 6.85, "r²SCAN": 5.38}, "distance_between_the_minima_u½Å": {"HSE06": 1.01, "DD-r²SCAN": 1.02, "HISS": 1.01, "r²SCAN": 1.05}, "longest_move_of_an_atom_Å": {"HSE06": 0.07, "DD-r²SCAN": 0.07, "HISS": 0.07, "r²SCAN": 0.07}, "part_of_each_relaxation_energy_from_ions_beyond_the_cell_eV": 0.39, "states": [{"charge": 0, "net_spin_μB": 2, "structure_in_HSE06": "One Nb lies on a 6-fold site of Al, with 6 O at 2.04 to 2.12 Å.", "relaxation_energy_eV": {"HSE06": 1.11, "DD-r²SCAN": 1.16, "HISS": 1.16, "r²SCAN": 1.1}, "phonon_energy_meV": {"HSE06": 77, "DD-r²SCAN": 79, "HISS": 80, "r²SCAN": 74}, "Huang_Rhys_factor": {"HSE06": 13.0, "DD-r²SCAN": 13.0, "HISS": 13.0, "r²SCAN": 13.0}}, {"charge": -1, "net_spin_μB": 3, "structure_in_HSE06": "One Nb lies on a 6-fold site of Al, with 6 O at 2.11 to 2.16 Å and 1 Al at 2.68 Å.", "relaxation_energy_eV": {"HSE06": 1.09, "DD-r²SCAN": 1.14, "HISS": 1.14, "r²SCAN": 1.07}, "phonon_energy_meV": {"HSE06": 75, "DD-r²SCAN": 76, "HISS": 78, "r²SCAN": 71}, "Huang_Rhys_factor": {"HSE06": 13.0, "DD-r²SCAN": 13.0, "HISS": 13.0, "r²SCAN": 13.0}}], "electron_capture": {"reaction": "Nb_Al(0) + e⁻ → Nb_Al(-1)", "centre": "neutral", "energy_released_eV": {"HSE06": 1.94, "DD-r²SCAN": 2.98, "HISS": 2.6, "r²SCAN": 1.77}, "Marcus's_barrier_eV": {"HSE06": 0.16, "DD-r²SCAN": 0.73, "HISS": 0.46, "r²SCAN": 0.11}, "emitted_light_eV": {"HSE06": 0.85, "DD-r²SCAN": 1.84, "HISS": 1.46, "r²SCAN": 0.71}, "its_width_at_0_K_eV": {"DD-r²SCAN": 0.74, "HISS": 0.74}, "absorbed_light_that_frees_the_carrier_eV": {"HSE06": 3.05, "DD-r²SCAN": 4.14, "HISS": 3.76, "r²SCAN": 2.87}, "direct_multiphonon_cross_section_at_300_K_cm²": {"HSE06": 9.9e-17, "DD-r²SCAN": 3.3e-20, "HISS": 1.3e-18, "r²SCAN": 2.3e-16}, "its_range_among_the_hybrids_in_decades": 3.5, "in_HSE06": {"coupling_eV_per_u½Å": 0.037, "coupling_taken_at": "Nb_Al(-1)", "Sommerfeld_factor_at_300_K": 1.0, "coefficient_at_300_K_cm³_per_s": 1.9e-09, "cross_section_cm²": {"150 K": 1.2e-16, "450 K": 1.1e-16}, "its_activation_energy_near_300_K_eV": 0.0}}, "hole_capture": {"reaction": "Nb_Al(-1) + h⁺ → Nb_Al(0)", "centre": "attractive", "energy_released_eV": {"HSE06": 6.18, "DD-r²SCAN": 7.17, "HISS": 6.85, "r²SCAN": 5.38}, "barrier_rests_on_an_extended_curve_in": "HSE06, DD-r²SCAN, HISS and r²SCAN", "barrier_on_the_curves_eV": {"HSE06": "over 2.5", "DD-r²SCAN": "over 2.5", "HISS": "over 2.5", "r²SCAN": "over 2.5"}, "Marcus's_barrier_eV": {"HSE06": "over 2.5", "DD-r²SCAN": "over 2.5", "HISS": "over 2.5", "r²SCAN": "over 2.5"}, "emitted_light_eV": {"HSE06": 5.06, "DD-r²SCAN": 6.01, "HISS": 5.68, "r²SCAN": 4.28}, "its_width_at_0_K_eV": {"HSE06": 0.74, "DD-r²SCAN": 0.76, "HISS": 0.76, "r²SCAN": 0.72}, "absorbed_light_that_frees_the_carrier_eV": {"HSE06": 7.26, "DD-r²SCAN": 8.31, "HISS": 7.98, "r²SCAN": 6.44}, "doubts_on_the_cross_section": "In HSE06 the capture releases over three times its relaxation energy, where one vibration gives far too little, and other routes usually take over. An attractive centre often captures much faster through its hydrogen-like states.", "direct_multiphonon_cross_section_at_300_K_cm²": {"HSE06": "under 1e-24", "DD-r²SCAN": "under 1e-24", "HISS": "under 1e-24", "r²SCAN": "under 1e-24"}, "in_HSE06": {"coupling_eV_per_u½Å": 0.044, "coupling_taken_at": "Nb_Al(0)", "Sommerfeld_factor_at_300_K": 15.0}}, "agreement_between_methods": {"the_level_lies": {"in the gap's upper half": "HSE06, DD-r²SCAN, HISS and r²SCAN"}, "the_lower_barrier_on_the_curves_is": {"the electron's": "HSE06, DD-r²SCAN, HISS and r²SCAN"}, "the_electron's_capture_is": {"inverted": "HSE06, DD-r²SCAN, HISS and r²SCAN"}, "the_hole's_capture_is": {"inverted": "HSE06, DD-r²SCAN, HISS and r²SCAN"}, "range_of_λ_among_the_hybrids_as_percent_of_its_mean": 4}, "atoms_in_HSE06": {"orbital_that_takes_the_carrier": "By Löwdin's projections at x = 0.5 and one k-point, which can make like atoms differ, it has 83% on Nb1 (mostly d), and 0% on the half of the atoms that is furthest from the defect.", "bonds_and_near_distances_that_change_most_Å_from_0_to_-1": ["O1–Nb1 2.039 → 2.110", "O2–Nb1 2.039 → 2.110", "O3–Nb1 2.039 → 2.110", "O4–Nb1 2.124 → 2.165", "O6–Nb1 2.124 → 2.165", "O5–Nb1 2.124 → 2.165"], "columns": "atom | place at x = 0, in Å from the defect's middle | move to x = 1, in Å | moments at x = 0 and 1, in μB | Bader charges likewise", "nearest_atoms": ["Nb1 | 0.00 0.00 0.00 | 0.00 0.00 -0.04 | 1.49 2.17 | 2.07 1.51", "O1 | -1.03 -1.55 0.83 | -0.04 -0.04 0.01 | 0.07 0.09 | -1.64 -1.68", "O2 | -0.82 1.67 0.83 | -0.01 0.05 0.01 | 0.07 0.09 | -1.64 -1.68", "O3 | 1.86 -0.12 0.83 | 0.05 -0.02 0.01 | 0.07 0.09 | -1.64 -1.68", "O4 | 0.79 -1.30 -1.48 | 0.04 -0.04 -0.05 | 0.04 0.06 | -1.64 -1.68", "O5 | -1.52 -0.03 -1.48 | -0.05 -0.01 -0.05 | 0.04 0.06 | -1.64 -1.68", "O6 | 0.73 1.34 -1.48 | 0.02 0.05 -0.05 | 0.04 0.06 | -1.64 -1.68"]}, "curves_in_HSE06": {"columns": "x | Q in u½Å | the cell's energy in eV above its own minimum, of Nb_Al(0) | of Nb_Al(-1). Brackets mark a point that the curve leaves out, as one charge's electrons are changing their state there or before it, and a dash one that wasn't obtained.", "points": ["-1.86 | -1.87 | 2.603 | –", "-1.37 | -1.38 | 1.403 | (3.746)", "-0.90 | -0.91 | 0.603 | 2.505", "-0.44 | -0.44 | 0.142 | 1.434", "0.00 | 0.00 | 0.000 | 0.690", "0.25 | 0.25 | 0.046 | 0.387", "0.50 | 0.51 | 0.182 | 0.172", "0.75 | 0.76 | 0.407 | 0.043", "1.00 | 1.01 | 0.719 | 0.000", "1.45 | 1.47 | 1.502 | 0.139", "1.94 | 1.96 | 2.656 | 0.598", "2.44 | 2.47 | 4.164 | 1.398", "2.97 | 3.00 | (6.009) | 2.597"]}, "host_crystal": {"primitive_cell_Å": ["-4.7596 0.0000 0.0000", "2.3798 -4.1219 0.0000", "-2.3798 1.3740 4.3321"], "supercell_matrix": [[-2, -3, -1], [0, 2, -1], [3, 0, -1]], "nearest_image_Å": 12.7, "means_over_directions_in_r²SCAN": {"optical_permittivity": 3.1, "static_permittivity": 10.1, "mean_longitudinal_optical_phonon_meV": 108}, "masses_of_one_band_and_valley_in_HSE06": {"electron": {"density_of_states": 0.38, "harmonic_mean": 0.38}, "hole": {"density_of_states": 2.1, "harmonic_mean": 0.9}}}, "run_times": ["HSE06 relaxation and search for lower electronic states in our DFT code, 3 runs (190 atoms): 19 to 41 s each on one H100.", "HSE06 in our DFT code: both charges' relaxations, the points of both curves, and the searches for lower electronic states (190 atoms): 203 s on one H100.", "HSE06 relaxation of the perfect supercell, and band edges in the primitive cell, in our DFT code (190 atoms): 22 s on one H200.", "HSE06 electron–phonon couplings with the band edges in our DFT code (190 atoms): 143 s on one H100.", "DD-r²SCAN in our DFT code: both charges' relaxations, the points of both curves, and the searches for lower electronic states (190 atoms): 276 s on one H100.", "DD-r²SCAN relaxation of the perfect supercell, and band edges in the primitive cell, in our DFT code (190 atoms): 14 s on one H200.", "HISS in our DFT code: both charges' relaxations, the points of both curves, and the searches for lower electronic states (190 atoms): 344 s on one H100.", "HISS relaxation of the perfect supercell, and band edges in the primitive cell, in our DFT code (190 atoms): 28 s on one H200.", "r²SCAN in our DFT code: both charges' relaxations, the points of both curves, and the searches for lower electronic states (190 atoms): 820 s on 32 vCPUs (AMD EPYC 9755).", "r²SCAN relaxation of the perfect supercell, and band edges in the primitive cell, in our DFT code (190 atoms): 12 s on 32 vCPUs (AMD EPYC)."]}